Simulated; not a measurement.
{"formula": "Gd2PuO6", "space_group": "Immm", "property": "Bader charges", "method": {"name": "r²SCAN+U (U = 1 eV on Pu), with Bader's analysis of the density", "program": "our DFT code", "known_error": "In our tests on over 100 crystals, our DFT code's and VASP's mean charges of an element differed by 0.01 e in the median, and by about 0.3 e at most, in perchlorates, where our DFT code's match a calculation with all the electrons."}, "notes": ["A Bader charge is not an oxidation state: in a salt it's usually smaller, and in an alloy it also counts how the atoms share the space.", "Our own script averages the atoms' charges, and gives any maximum of the density on a bond between two like atoms of a non-metal or metalloid to those atoms.", "The values leave out spin–orbit coupling.", "The remaining notes are on the crystal's structure and ground state.", "The ground state's two gaps alone don't show whether spin–orbit coupling has inverted the bands.", "With spin–orbit coupling a gap in r²SCAN+U is usually too narrow, unless the bands are inverted, so it needn't be nearer the real one than the gap without.", "r²SCAN+U can choose the wrong magnetic order, or give one to a crystal that really has none."], "caution": "The crystal's structure or ground state is in some doubt; see the notes after the results.", "structure": {"cell": {"a": 3.896, "b": 5.386, "c": 11.05}, "sites": [["Gd", "4i", 0, 0, 0.3366], ["Pu", "2a", 0, 0, 0], ["O", "4h", 0, 0.271, 0.5], ["O", "8l", 0, 0.2402, 0.154]], "relaxed_in": "r²SCAN+U (U = 1 eV on Pu)", "starting_structure": "a calculated one, made by putting other elements into a structure from the Materials Project or the Crystallography Open Database and relaxing it with the learned potential PET-OMat"}, "values": {"mean_charges_e": {"Gd": 2.19, "Pu": 2.7, "O": -1.18}, "mean_basin_volumes_Å3": {"Gd": 13.8, "Pu": 13.6, "O": 12.5}}, "ground_state": {"method": "r²SCAN+U", "program": "our DFT code", "energy_above_hull_meV_per_atom": 52, "magnetic_order": "ferromagnetic"}, "notes_on_the_results": {"notes": ["The remaining notes are on the crystal's structure and ground state.", "Another structure of this formula, one built by analogy with a form of Ce₂ThO₆, in space group P-3m1, lies 21 meV per atom below the crystal.", "The ground state's moments on plutonium are the spins alone, without the orbital moments that spin–orbit coupling brings. The real moments on plutonium, and their order, may be quite different, or they may vanish.", "The gap depends on the magnetic order: on the k-points of the final runs in r²SCAN+U, an order with opposed spins at +2.8 meV per Gd or Pu atom has a gap about 0.5 eV wider than the given order's."]}, "run_times": {"this_property": ["Our DFT code, r²SCAN+U single point with Bader charges (9 atoms, 480 k-points, spin-polarised): 1.9 min on 4 vCPUs (Intel Xeon)."]}}